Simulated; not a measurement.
{"formula": "C13H24N2O", "space_group": "P2/c", "property": "relaxed structure and formation energy", "method": {"name": "r²SCAN+rVV10", "program": "dft", "known_error": "On molecular and organic crystals with hydrogen in our tests, none with a Hubbard U, it put 14 formation energies 0.1 eV per atom below their measured enthalpies, and made volumes 5% too small, on average. Its competing phases and elements may have used any of our builds. Put on one zero, their energies agreed within 0.13 meV per atom in nine of ten, but about one magnetic run in fifty ended in another state."}, "notes": ["The hull is built from a list of measured and predicted phases of these elements, in the same method. Most of those were relaxed by a learned potential and then loosely by DFT, which in a few left the potential's cell as it was.", "The formation energy leaves out zero-point energy, which matters with so much hydrogen, and in our tests those of compounds rich in N–H bonds lay 0.06 to 0.19 eV per atom below their measured enthalpies.", "The cohesive energy is relative to free atoms, and not to free molecules.", "An organic compound can lie far above the hull and still keep, since its bonds change only over high barriers.", "The groups are judged by their atoms' distances, and leave out bonds to metals.", "A label such as C1 counts that element's sites, in the structure's order.", "The formation energy is relative to graphite, H₂ molecules, O₂ molecules and N₂ molecules.", "Our list of phases has no other structure of this formula, so none was compared.", "In a crystal of molecules, the gap in r²SCAN+rVV10 was typically 35 to 45% narrower than by G₀W₀ in our tests."], "values": {"formation_energy_eV_per_atom": -0.225, "energy_above_hull_meV_per_atom": 58, "cohesive_energy_eV_per_atom": 4.44, "band_gap_eV": 5.11, "gap_is_direct": false, "least_direct_gap_eV": 5.14, "density_g_per_cm3": 1.24, "volume_Å3_per_atom": 7.5, "magnetic_order": "none", "covalent_groups_of_non_metals_per_formula_unit": {"C13H24N2O": 1}, "dimensions_of_bonding": 0, "is_polar": false, "nearest_neighbours_Å": {"H–N": 1.02, "C–H": 1.09, "C–O": 1.25}, "neighbours": {"C1": "1 O at 1.25 Å and 2 N at 1.36 Å", "C2, C4, C5, C6 and C7": "2 H at 1.09 to 1.10 Å (106 to 107° apart) and 2 C at 1.52 to 1.53 Å (C–C–C 111 to 112°)", "C3": "1 H at 1.10 Å, 1 N at 1.45 Å and 2 C at 1.53 Å", "H1, H3, H4, H5, H6, H7, H8, H9, H10, H11 and H12": "1 C at 1.09 to 1.10 Å", "H2": "1 N at 1.02 Å, facing 1 O at 1.91 Å (N–H···O 153°)", "O": "1 C at 1.25 Å", "N": "1 H at 1.02 Å and 2 C at 1.36 and 1.45 Å (C–N–C 124°)"}, "lowest_mixture_of_other_formulas": [{"formula": "CH4", "space_group": "I-43m", "share_of_atoms": 0.5, "formation_energy_eV_per_atom": -0.258, "structure_is_from": "the Materials Project"}, {"formula": "C", "share_of_atoms": 0.225}, {"formula": "NH3·H2O", "space_group": "Pbca", "share_of_atoms": 0.175, "formation_energy_eV_per_atom": -0.675}, {"formula": "NH3", "space_group": "P2_13", "share_of_atoms": 0.1, "formation_energy_eV_per_atom": -0.365, "structure_is_from": "the Materials Project"}], "energy_above_that_mixture_meV_per_atom": 58}, "structure": {"cell": {"a": 11.382, "b": 4.591, "c": 11.575, "beta": 97}, "sites": [["C", "2e", 0, 0.184, 0.25], ["C", "4g", 0.1443, 0.2895, 0.0101], ["C", "4g", 0.1727, 0.2206, 0.1398], ["C", "4g", 0.2388, 0.1697, 0.9402], ["C", "4g", 0.2966, 0.3287, 0.1866], ["C", "4g", 0.3616, 0.2808, 0.987], ["C", "4g", 0.3909, 0.2102, 0.1161], ["H", "4g", 0.0574, 0.2018, 0.9772], ["H", "4g", 0.0741, 0.4366, 0.7062], ["H", "4g", 0.1383, 0.527, -0.0007], ["H", "4g", 0.1696, -0.0159, 0.1515], ["H", "4g", 0.2165, 0.2262, 0.8486], ["H", "4g", 0.238, 0.0691, 0.4447], ["H", "4g", 0.2968, 0.4322, 0.6829], ["H", "4g", 0.3158, 0.2687, 0.2784], ["H", "4g", 0.3649, 0.518, 0.9754], ["H", "4g", 0.3967, -0.0271, 0.1273], ["H", "4g", 0.4285, 0.1883, 0.9372], ["H", "4g", 0.4778, 0.2977, 0.1496], ["O", "2e", 0, 0.9124, 0.25], ["N", "4g", 0.0852, 0.3434, 0.2068]], "relaxed_in": "r²SCAN+rVV10", "before_relaxation": {"source": "a measured one from the Crystallography Open Database", "space_group": "P2/c", "cell": {"a": 11.52, "b": 4.7, "c": 12.04, "beta": 95.44}, "sites": [["C", "2e", 0, 0.1855, 0.25], ["C", "4g", 0.145, 0.2782, 0.0161], ["C", "4g", 0.1709, 0.2228, 0.1407], ["C", "4g", 0.2399, 0.1739, 0.9483], ["C", "4g", 0.29, 0.3215, 0.1834], ["C", "4g", 0.359, 0.2743, 0.9928], ["C", "4g", 0.3847, 0.2161, 0.1151], ["H", "4g", 0.0724, 0.1848, 0.9899], ["H", "4g", 0.0795, 0.4849, 0.7134], ["H", "4g", 0.1346, 0.481, 0.0041], ["H", "4g", 0.1704, 0.0158, 0.1503], ["H", "4g", 0.2237, 0.2394, 0.872], ["H", "4g", 0.2392, 0.0324, 0.4474], ["H", "4g", 0.291, 0.4721, 0.6841], ["H", "4g", 0.3068, 0.2569, 0.2598], ["H", "4g", 0.365, 0.4773, 0.9798], ["H", "4g", 0.3942, 0.0128, 0.1264], ["H", "4g", 0.417, 0.1799, 0.9524], ["H", "4g", 0.4577, 0.3071, 0.1416], ["O", "2e", 0, 0.9166, 0.25], ["N", "4g", 0.0808, 0.3337, 0.2043]]}}, "measured": ["Measured at an unlisted temperature: a = 11.520 Å, b = 4.700 Å, c = 12.040 Å and β = 95.44° (Govindasamy and Subramanian, Acta Crystallographica C, 1997; COD 2006324). The relaxed volume is 7.5% smaller. In the measured cell, the relaxed fractional coordinates put every atom but H within 0.10 Å of its measured place, and every H within 0.30 Å. A measured place of H is often rough, above all where it was found with X-rays, which hardly see H and put it too near the atom that it is bonded to. One C atom's 2 nearest N in the measured crystal lie at a mean of 1.32 Å, and in the relaxed one the same atoms lie at a mean of 1.36 Å. Either the calculation or the measurement may be at fault, since published coordinates are often much less sure than the cell."], "notes_on_the_results": {"notes": ["DFT reaches this structure both by itself and after a learned potential has taken the relaxation's first steps. No distortion of lower symmetry was looked for, except any that an order of spins or orbitals brings, so the crystal may be unstable against one.", "Its volume ends 7% smaller than in the measured structure from which it began. The calculation leaves out thermal and zero-point expansion.", "The strongest bonds, judged by their lengths, form separate C₁₃H₂₄ON₂ groups, and the shortest contact between those is H–O at 1.91 Å. Between atoms other than H it is O–N at 2.85 Å.", "No moments survive from a start with parallel spins.", "The band gap is indirect, from Γ to the zone-boundary point k = (0.5, 0, 0). At their nearest, the two edges' k-points lie 0.28 Å⁻¹ apart. The least direct gap lies at the zone-boundary point k = (0.5, 0, 0). Here k is in the reciprocal axes of the conventional cell."]}, "run_times": {"relaxation_and_ground_state": ["The learned potential PET-MAD, first guess at the structure, which DFT may not use (80 atoms): 30 s on 4 vCPUs (Intel Xeon).", "r²SCAN+rVV10 single point, 2 runs (80 atoms, 16 k-points, spin-polarised): 13 to 16 s each on 16 vCPUs (AMD EPYC).", "r²SCAN+rVV10 relaxation, 4 runs (80 atoms): from 12 s (12 k-points, 3 steps) to 24 s (72 k-points, 2 steps) on 16 vCPUs (AMD EPYC), summing to 75 s.", "r²SCAN+rVV10 single point with band energies, 2 runs (80 atoms, 18 k-points): 17 s (bands at 40 k-points) and 26 s (bands at 67 k-points) on 16 vCPUs.", "Together these used 41 vCPU-minutes."]}}